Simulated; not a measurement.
{"formula": "V6W3Mo", "space_group": "P2_1/m", "property": "electric field gradients and quadrupole couplings", "method": {"name": "r²SCAN", "program": "dft", "known_error": "In our tests on 74 crystals, none a known magnet or with a U, 83 quadrupole couplings lay typically 10% from the measured ones, but small ones can be far off, and in four salts with nearly degenerate d orbitals Fe's Mössbauer splittings were mostly 1.6 to 3 times too large."}, "notes": ["Spin–orbit coupling is left out, which can move the gradients at and beside W. In our tests it moved some heavy elements' by next to nothing, and Bi's in Bi₂Se₃ by over half.", "The gradients are those of the magnetic state, whose order, uneven filling of the orbitals or slight distortion can give a site a gradient or an asymmetry that the structure's symmetry forbids. An NQR line leaves out the hyperfine field of that order, which would split it.", "The remaining notes are on the crystal's structure and ground state.", "r²SCAN can give a metal moments that are too large, or that the real one lacks, and can choose the wrong order."], "caution": "Some of these results are doubtful; see the notes after them.", "values": {"sites": null}, "structure": {"cell": {"a": 7.486, "b": 4.31, "c": 9.172, "beta": 105.86}, "sites": [["V", "2e", 0.0493, 0.25, 0.3994], ["V", "2e", 0.15, 0.25, 0.6981], ["V", "2e", 0.2484, 0.25, 0.9999], ["V", "2e", 0.4496, 0.25, 0.5996], ["V", "2e", 0.6514, 0.25, 0.2001], ["V", "2e", 0.8511, 0.25, 0.8007], ["W", "2e", 0.3507, 0.25, 0.3012], ["W", "2e", 0.5463, 0.25, 0.8982], ["W", "2e", 0.7542, 0.25, 0.499], ["Mo", "2e", 0.9484, 0.25, 0.1029]], "relaxed_in": "r²SCAN", "starting_structure": "a calculated one from the Alexandria database"}, "ground_state": {"method": "r²SCAN", "program": "dft", "energy_above_hull_meV_per_atom": 6, "magnetic_order": "ferromagnetic"}, "notes_on_the_results": {"notes": ["The gradients are for atoms at rest. Vzz is the tensor's principal value of largest size, in 10²¹ V/m², and η its asymmetry. C_Q is the size of eQVzz/h, for ⁵¹V, which has spin 7/2 and Q = −52 mb (Stone, IAEA, INDC(NDS)-0833, 2021). A site's number counts its element's sites in the structure's order. None is given as a value, since a gradient at V didn't settle.", "At V1, Vzz = −1.06 towards a neighbouring W and η = 0.44, so ⁵¹V has C_Q = 1.33 MHz and its highest NQR line at 0.280 MHz.", "The gradient at V2 didn't settle, since its Vzz of about −0.16 changes by 0.07 on a coarser mesh of k-points.", "At V3, Vzz = +0.26 along its bonds to V and W and η = 0.10, so ⁵¹V has C_Q = 0.328 MHz and its highest NQR line at 0.070 MHz. A coarser mesh of k-points changes it by 11%.", "At V4, Vzz = +0.97 along its bonds to V and W and η = 0.17, so ⁵¹V has C_Q = 1.22 MHz and its highest NQR line at 0.261 MHz.", "At V5, Vzz = −0.53 towards a neighbouring W and η = 0.53, so ⁵¹V has C_Q = 0.668 MHz and its highest NQR line at 0.139 MHz.", "At V6, Vzz = −0.29 along b and η = 0.36, so ⁵¹V has C_Q = 0.364 MHz and its highest NQR line at 0.077 MHz. A coarser mesh of k-points changes it by 6%.", "By Löwdin's projections, V1's d orbitals hold 3.99 electrons, and dxy + dx²−y² − (dxz + dyz)/2 − dz² is −0.04, with z along the axis of Vzz; V4's d orbitals hold 3.98 electrons, and dxy + dx²−y² − (dxz + dyz)/2 − dz² is +0.05, with z along the axis of Vzz; V5's d orbitals hold 3.99 electrons, and dxy + dx²−y² − (dxz + dyz)/2 − dz² is +0.01, with z along the axis of Vzz. These counts move charge from anions to cations, so they compare only between sites with like neighbours, and to about 0.03 electron. A positive imbalance makes Vzz more positive, but uneven p orbitals, which aren't counted, often outweigh it.", "Vzz at other sites: W1 −1.60, W2 +0.83, W3 +0.71, Mo −0.56. Vzz at W and Mo is unsure, since it changes much with the k-points.", "At another element's site that isn't called unsure, a coarser mesh of k-points may change the gradient by up to a quarter, or by 0.04 × 10²¹ V/m² where it is small."]}, "run_times": {"this_property": ["r²SCAN single point with electric field gradients, 2 runs (20 atoms, spin-polarised): 1.9 min (320 k-points) and 3.3 min (672 k-points) on 16 vCPUs (AMD EPYC).", "r²SCAN single point (20 atoms, 336 k-points, spin-polarised): 2.4 min on 16 vCPUs (AMD EPYC).", "Together these used 2.0 vCPU-hours."]}}